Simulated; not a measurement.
{"property": "binding energies and charge levels of a defect pair", "host": "monoclinic HfO₂", "formula": "HfO2", "space_group": "P2_1/c", "defect": "Ba on a site of Hf next to Si on a site of Hf", "symbol": "Ba_Hf–Si_Hf", "method": "The defects' values and the gaps are calculated by DFT, and not measured. The main ones are the hybrid HSE06's, with PBE0's and r²SCAN's beside them where those were obtained. The program is the DFT code, a plane-wave PAW code, at 420 eV, with one mean-value k-point in each supercell. In every functional the cell is held at r²SCAN's lattice, and the host's sites and the distances between them are r²SCAN's. At each charge r²SCAN relaxed many starts in the small cell (sites, bonds made or broken, spins and random moves), and the best of those in the main cell. HSE06 then relaxed the best few at the charges that might be stable, with further starts where a carrier might settle on one atom. PBE0, whose gap is wider, relaxed HSE06's lowest states again. Charged cells have Kumagai and Oba's correction (Phys. Rev. B 89, 195205), by our own code, with the static permittivity. Band edges are the perfect crystal's in the same functional, a hybrid's from a coarse mesh plus r²SCAN's change to a fine one, and they aren't shifted to the measured gap. As a check of the size, r²SCAN's lowest structures were relaxed again in the large cell. There is no spin–orbit coupling, dispersion term or vibrational energy. Each run's spin is collinear and fixed. Open shells with no net spin were tried only on dangling bonds in a covalent crystal, or where some moments had turned over by themselves. Holes on separate anions were mostly tried only with parallel spins, so their net spin is undecided.", "known_error": "Against 60 measured levels of pairs, most of them in Si and none a deep one in an oxide, this method's HSE06 missed by 0.09 eV on average and by at most 0.42, so close levels or spins may be in the wrong order, and 14 of the 60 came out metastable or at or beyond a band's edge. Against 18 measured binding energies HSE06 missed by 0.21 eV on average and by at most 0.74, nearly always binding too strongly. Other functionals' values weren't checked against measurements. Levels in wide-gap oxides and nitrides are probably less sure, since they move with the share of exact exchange. The large cell moved about 95% of r²SCAN's levels and bindings by 0.09 eV or less, though it tends to move a layered host's further. Searching 61 defects again, with three times the random moves, found a lower state in HSE06 for 5 of them, by 0.2 to 0.5 eV, and at 7 of 183 stable charges.", "definitions": "The two parts are nearest neighbours of their kinds of site, and an interstitial lies beside its partner or on an atom beside it. A binding energy is the separate parts' energy less the pair's, so it's positive where they attract. At a fixed charge the parts share it in the cheapest way that their counted states allow, which may leave a hole (h⁺) or an electron (e⁻) to the crystal. At a given Fermi level each has its own stable charge, and electrons come and go at that level. A neutral defect is the lowest of its neutral state and its charged ones with their carriers given to the crystal, at the band's edge or self-trapped. Each charge has the lowest sites, shape and spin that were found for it, so a level may join states on unlike sites. Levels are thermodynamic. Stable charges, structures and unlabelled values are HSE06's. A level at or just beyond an edge is of a localised state, and may lie inside the real gap, above all where HSE06's is too narrow. Another functional's values are for the same charges, from its own valence band, and may lie outside its own gap. They're left out where no such state was obtained in it, or its lowest isn't counted. A state isn't counted if a carrier has over 30% of its weight spread on the far half of the atoms, so shallow, hydrogen-like levels are missing, and such a donor or acceptor shows as charged across the gap. Nor is one in which the host breaks down at an extreme charge, by joining its anions with more holes than the parts bring or by further atoms leaving their sites, though most that have a milder charge's shape do count, as do most pairs with v_O at +2. Such states weren't searched in full. A state's energy is its cell's less the perfect cell's, with its electrons exchanged at the valence band's top and no reservoir for its atoms. Its nearest atoms are in Å from its middle. An atom's moment is the spin in its share of the cell, which can be a neighbour's dangling bond's. A small v is a vacancy.", "notes_with_values_in_HSE06_unless_they_name_another_method": ["Some of these results are doubtful; see the notes after them."], "band_gap_eV": {"HSE06": 5.69, "PBE0": 6.45, "r2SCAN": 4.59}, "binding_energies": {"at_fixed_charge": [{"reaction": "Ba_Hf(+1) + Si_Hf(0) → Ba_Hf–Si_Hf(+1)", "binding_eV": {"HSE06": 2.05, "r2SCAN": 2.07}}, {"reaction": "Ba_Hf(0) + Si_Hf(0) → Ba_Hf–Si_Hf(0)", "binding_eV": {"HSE06": 2.06, "PBE0": 2.07, "r2SCAN": 2.09, "r2SCAN_in_the_large_cell": 2.03}}, {"reaction": "Ba_Hf(-2) + Si_Hf(0) → Ba_Hf–Si_Hf(-2)", "binding_eV": {"HSE06": 1.39, "PBE0": 1.4, "r2SCAN": 1.44, "r2SCAN_in_the_large_cell": 1.36}}], "by_fermi_level_in_HSE06": [{"fermi_level": "the host's own trapped hole's", "reaction": "Ba_Hf(+1) + Si_Hf(+1) + e⁻ → Ba_Hf–Si_Hf(+1)", "doubt": "Undecided, since in HSE06 it would move by -0.7 eV with the rearranged states that aren't counted.", "binding_eV": {"HSE06": 1.46}}, {"fermi_level": "mid-gap", "reaction": "Ba_Hf(-2) + Si_Hf(0) → Ba_Hf–Si_Hf(-2)", "binding_eV": {"HSE06": 1.39}}, {"fermi_level": "the conduction band's bottom", "reaction": "Ba_Hf(-2) + Si_Hf(-2) → Ba_Hf–Si_Hf(-2) + 2 e⁻", "binding_eV": {"HSE06": -0.29}}], "between_neutral_defects_in_HSE06": {"binding_eV": {"HSE06": 2.06}, "with_their_carriers_in_the_crystal": []}}, "stable_charges_in_HSE06": [1, 0, -2], "charge_transition_levels": [{"transition": "(+1/0)", "above_valence_band_eV": {"HSE06": 0.7, "r2SCAN": 0.12}, "below_conduction_band_in_HSE06_eV": 4.98}, {"transition": "(0/-2)", "above_valence_band_eV": {"HSE06": 1.9, "PBE0": 2.29, "r2SCAN": 1.12, "r2SCAN_in_the_large_cell": 1.14}, "below_conduction_band_in_HSE06_eV": 3.78}], "levels_of_metastable_charges_between": [{"transition": "(0/-1)", "above_valence_band_eV": {"HSE06": 1.96, "r2SCAN": 1.01}, "below_conduction_band_in_HSE06_eV": 3.72}, {"transition": "(-1/-2)", "above_valence_band_eV": {"HSE06": 1.84, "r2SCAN": 1.22}, "below_conduction_band_in_HSE06_eV": 3.85}], "parts_alone": {"Ba_Hf": {"stable_charges_in_HSE06": [1, 0, -2], "charge_transition_levels": [{"transition": "(+1/0)", "above_valence_band_eV": {"HSE06": 0.71, "r2SCAN": 0.14}, "below_conduction_band_in_HSE06_eV": 4.97}, {"transition": "(0/-2)", "above_valence_band_eV": {"HSE06": 1.57, "PBE0": 1.95, "r2SCAN": 0.79, "r2SCAN_in_the_large_cell": 0.81}, "below_conduction_band_in_HSE06_eV": 4.12}], "levels_of_metastable_charges_between": [{"transition": "(0/-1)", "above_valence_band_eV": {"HSE06": 1.62, "PBE0": 2.01, "r2SCAN": 0.71, "r2SCAN_in_the_large_cell": 0.7}, "below_conduction_band_in_HSE06_eV": 4.06}, {"transition": "(-1/-2)", "above_valence_band_eV": {"HSE06": 1.51, "PBE0": 1.89, "r2SCAN": 0.88, "r2SCAN_in_the_large_cell": 0.92}, "below_conduction_band_in_HSE06_eV": 4.18}]}, "Si_Hf": {"stable_charges_in_HSE06": [1, 0, -1, -2], "charge_transition_levels": [{"transition": "(+1/0)", "above_valence_band_eV": {"HSE06": 0.7, "PBE0": 1.07, "r2SCAN": 0.11, "r2SCAN_in_the_large_cell": 0.09}, "below_conduction_band_in_HSE06_eV": 4.99}, {"transition": "(0/-1)", "above_valence_band_eV": {"HSE06": 4.7, "PBE0": 5.1, "r2SCAN": 3.89, "r2SCAN_in_the_large_cell": 3.93}, "below_conduction_band_in_HSE06_eV": 0.98}, {"transition": "(-1/-2)", "above_valence_band_eV": {"HSE06": 4.99, "PBE0": 5.39, "r2SCAN": 4.33, "r2SCAN_in_the_large_cell": 4.33}, "below_conduction_band_in_HSE06_eV": 0.69}]}}, "states": [{"method": "HSE06", "charge": 1, "stable_for_fermi_levels_eV": [0.0, 0.7], "net_spin_μB": 1, "structure": "One Si lies 0.57 Å from a 7-fold site of Hf, with 5 O at 1.65 to 1.81 Å. One Ba lies 0.60 Å from a 7-fold site of Hf, with 9 O at 2.37 to 3.24 Å. One O lies between the sites, with 1 O at 1.44 Å, 1 Si at 1.80 Å, 2 Hf at 2.45 to 2.82 Å and 1 Ba at 2.76 Å. A 3-fold site of O is empty, 2.46 Å from the Si, 1.52 Å from the Ba and 1.27 Å from the O. Its largest moments, in μB, are 0.70 on O and 0.21 on O.", "energy_eV": {"HSE06": 24863.926}, "of_which_Kumagai_Oba_correction_eV": -0.106, "nearest_atoms": ["Si -0.81 -1.59 0.59", "Ba 1.46 1.24 0.12", "O -0.90 -0.09 -0.39", "O -2.04 0.03 -1.26", "O 0.74 -2.16 0.59", "O -1.87 -2.51 1.56", "O -1.52 -2.44 -0.84", "O -0.25 -0.50 1.93", "O 2.76 -0.15 1.53", "Hf -0.54 1.19 -2.45", "O 0.92 3.55 0.45", "O 1.15 2.14 -2.22", "O 3.14 -0.16 -1.27", "O -2.73 0.17 1.51", "O 3.10 2.62 1.69", "O 0.64 -0.44 -2.88", "Hf -3.16 1.54 0.03", "O -1.49 2.60 -1.03", "O 3.59 2.68 -1.13", "O 0.23 5.64 -0.27"]}, {"method": "HSE06", "charge": 0, "stable_for_fermi_levels_eV": [0.7, 1.9], "net_spin_μB": 0, "structure": "One Si lies 0.57 Å from a 7-fold site of Hf, with 5 O at 1.65 to 1.82 Å. One Ba lies 0.64 Å from a 7-fold site of Hf, with 9 O at 2.35 to 3.36 Å. One O lies between the sites, with 1 O at 1.43 Å, 1 Si at 1.79 Å, 2 Hf at 2.47 to 2.80 Å and 1 Ba at 2.73 Å. A 3-fold site of O is empty, 2.47 Å from the Si, 1.46 Å from the Ba and 1.29 Å from the O.", "energy_eV": {"HSE06": 24864.629}, "of_which_Kumagai_Oba_correction_eV": 0, "nearest_atoms": ["Si -0.80 -1.58 0.60", "Ba 1.46 1.19 0.09", "O -0.91 -0.08 -0.38", "O -2.04 0.05 -1.26", "O 0.75 -2.14 0.59", "O -1.86 -2.50 1.56", "O -1.51 -2.42 -0.83", "O -0.25 -0.49 1.95", "O 0.84 3.39 0.65", "O 2.78 -0.15 1.55", "Hf -0.53 1.22 -2.44", "O 1.16 2.16 -2.24", "O 3.19 -0.16 -1.28", "O -2.72 0.19 1.52", "O 0.65 -0.42 -2.86", "O 3.16 2.62 1.70", "Hf -3.14 1.57 0.04", "O -1.48 2.61 -1.03", "O 3.60 2.70 -1.13"], "next_state_found": {"method": "HSE06", "higher_by_eV": {"HSE06": 0.04}, "net_spin_μB": 0, "structure": "One O lies between the sites, with 1 O at 1.43 Å, 1 Si at 1.83 Å, 1 Hf at 2.36 Å and 1 Ba at 2.71 Å. One Ba lies 0.61 Å from a 7-fold site of Hf, with 9 O at 2.35 to 3.34 Å. One Si lies 0.69 Å from a 7-fold site of Hf, with 5 O at 1.66 to 1.83 Å. A 3-fold site of O is empty, 1.40 Å from the O, 1.46 Å from the Ba and 2.64 Å from the Si."}}, {"method": "HSE06", "charge": -1, "stable_for_fermi_levels_eV": null, "net_spin_μB": 1, "structure": "One Si lies 0.49 Å from a 7-fold site of Hf, with 5 O at 1.66 to 1.86 Å. One Ba lies 0.58 Å from a 7-fold site of Hf, with 9 O at 2.35 to 3.36 Å. One O lies between the sites, with 1 Si at 1.71 Å, 3 O at 2.03 to 2.52 Å, 1 Hf at 2.30 Å and 1 Ba at 2.57 Å. A 3-fold site of O is empty, 2.37 Å from the Si, 1.54 Å from the Ba and 1.05 Å from the O. Its largest moments, in μB, are 0.51 on O and 0.45 on O.", "energy_eV": {"HSE06": 24866.594}, "of_which_Kumagai_Oba_correction_eV": 0.294}, {"method": "HSE06", "charge": -2, "stable_for_fermi_levels_eV": [1.9, 5.69], "net_spin_μB": 0, "structure": "One Si lies 0.45 Å from a 7-fold site of Hf, with 5 O at 1.64 to 1.88 Å. One Ba lies 0.51 Å from a 7-fold site of Hf, with 9 O at 2.36 to 3.37 Å. Those two atoms are 3.57 Å apart.", "energy_eV": {"HSE06": 24868.434}, "of_which_Kumagai_Oba_correction_eV": 0.768, "nearest_atoms": ["Si -1.15 -1.35 0.20", "Ba 1.15 1.35 -0.20", "O -0.84 -0.03 -0.73", "O 0.32 -2.14 0.37", "O -2.27 -2.36 1.19", "O -1.95 -2.28 -1.20", "O -0.66 -0.41 1.74", "O 0.40 3.52 0.36", "O 2.39 -0.08 1.26", "O 0.63 2.26 -2.47", "O 2.78 -0.09 -1.62", "O 2.75 2.75 1.42", "O -3.09 0.24 1.14", "O 3.18 2.78 -1.45"], "next_state_found": {"method": "HSE06", "higher_by_eV": {"HSE06": 0.16}, "net_spin_μB": 0, "structure": "One Si lies 0.65 Å from a 7-fold site of Hf, with 4 O at 1.62 to 1.73 Å. One Ba lies 0.45 Å from a 7-fold site of Hf, with 8 O at 2.35 to 2.99 Å. Those two atoms are 3.13 Å apart."}}], "search": {"charges_tried": [-6, -5, -4, -3, -2, -1, 0, 1], "r2SCAN_relaxations_in_the_small_cell": 479, "r2SCAN_relaxations_in_the_main_cell": 61, "HSE06_relaxations": 39}, "host_crystal": {"lattice": "relaxed in r²SCAN", "primitive_cell_Å": ["5.1140 0.0000 -0.0063", "0.0000 5.1815 0.0000", "-0.8642 0.0000 5.2243"], "atoms_Å": ["Hf 0.8923 0.2168 1.5230", "Hf 3.3574 4.9648 3.6950", "Hf 3.7896 2.8075 1.0828", "Hf 0.4602 2.3740 4.1351", "O -0.1845 3.8465 2.7241", "O 4.4343 1.3350 2.4938", "O 4.0022 1.2557 5.1060", "O 0.2476 3.9258 0.1120", "O 1.6318 0.8613 3.4243", "O 2.6180 4.3202 1.7937", "O 2.1859 3.4521 4.4058", "O 2.0639 1.7294 0.8121"], "static_permittivity_in_r2SCAN_xx_yy_zz": [19.8, 18.3, 15.0], "supercells": {"small": {"atoms": 96, "nearest_image_Å": 10.6}, "main": {"atoms": 144, "nearest_image_Å": 12.4, "matrix": [[-1, 2, -1], [1, 2, 1], [2, -1, -1]], "k_point": [0.23, -0.23, -0.208]}, "large": {"atoms": 288, "nearest_image_Å": 15.9}}}, "notes_on_the_results": {"notes_with_values_in_HSE06_unless_they_name_another_method": ["Ba_Hf–Si_Hf(+1) has more of the host's atoms off their sites than at -2, so its further carriers may be held by the rearranged host as much as by the defect.", "Ba_Hf–Si_Hf(+1) wasn't searched in full, and its shape wasn't carried to further charges.", "Ba_Hf–Si_Hf(0) has more of the host's atoms off their sites than at -2, so its further carriers may be held by the rearranged host as much as by the defect.", "As the cell gives it, Ba_Hf–Si_Hf would also take the charge -4 within 0.3 eV of the conduction band. That isn't counted, as those electrons may be the host's own, and so may those of any level as near to that band.", "The search of Ba_Hf–Si_Hf(+1) was cut short, or few of its relaxations ended as this defect, so a lower state may be missing.", "Ba_Hf(+1) has more of the host's atoms off their sites than at -2, so its further carriers may be held by the rearranged host as much as by the defect.", "Ba_Hf(+1) wasn't searched in full, and its shape wasn't carried to further charges or to pairs, so a pair's binding against it may be too weak.", "Ba_Hf(0) has more of the host's atoms off their sites than at -2, so its further carriers may be held by the rearranged host as much as by the defect.", "Ba_Hf(+2) has a state in which atoms of the host have joined or left their sites to take the further holes, which isn't counted. It would lie under the less positive charges for a Fermi level below 0.75 eV.", "Si_Hf(-2) has more electrons than such parts usually hold, near the conduction band, so some may be the host's own.", "In HSE06 the host traps a hole by itself, 0.10 eV from the band's edge, so a further one that a defect holds no more than 0.05 eV deeper isn't counted."]}, "run_times": ["search of many r²SCAN relaxations, four at a time, in the small cell, 11 runs (96 atoms): 1,374 to 3,569 s each on 16 vCPUs (AMD EPYC).", "r²SCAN relaxation, in the main cell, 63 runs: 79 to 712 s each on 8 vCPUs (AMD EPYC, Intel Xeon).", "HSE06 band edges, in the primitive cell (12 atoms): 17 s on 32 vCPUs (AMD EPYC).", "r²SCAN band edges, in the primitive cell, 2 runs (12 atoms): 8 to 42 s each on 32 vCPUs (AMD EPYC).", "HSE06 relaxation, in the main cell, 40 runs: 7 to 52 s each on one H100.", "r²SCAN relaxation, in the large cell: 94 s on 32 vCPUs (AMD EPYC).", "r²SCAN relaxation, in the large cell, 3 runs: 8 to 9 s each on one H100.", "PBE0 relaxation, in the main cell, 4 runs: 6 to 7 s each on one H100.", "PBE0 band edges, in the primitive cell (12 atoms): 15 s on 32 vCPUs (AMD EPYC)."]}